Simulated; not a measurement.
{"step": "Rh(EtCp)(chd)* → Rh(cyclo[CH2CHCHCHCHCH])(EtCp)* + H*", "abbreviations": {"EtCp": "ethylcyclopentadienyl, C7H9", "chd": "1,3-cyclohexadiene, C6H8"}, "face": "Rh(100)", "about": "Part of a network of reactions for the thermal atomic layer deposition of Rh on itself. The slab was cut from the crystal at rev-vdW-DF2's lattice (a = 3.811 Å), and is 7.6 Å thick, with its lowest 60% of atoms held. In rev-vdW-DF2 its surface energy is 14% above that of the lowest face that was tried, (111). In rev-vdW-DF2's tests of this slab with Cl, CO and an adatom, a finer k-mesh than the energies' moved an energy of adsorption by up to 0.01 eV (0.6%), a wider cell (where the site was the same) by 0.007 eV (0.4%), and more held layers by 0.02 eV (1.1%), where the percentages are of those energies' mean size.", "method": "Plane-wave PAW DFT in our DFT code. rev-vdW-DF2 made the structures and vibrations, from starts that learned potentials proposed, and r²SCAN+rVV10, optB88-vdW and RPBE are single points on those structures. optB88-vdW is close kin to rev-vdW-DF2, so their agreement shows little, and RPBE has no dispersion, so it binds large fragments too weakly. A star marks what is adsorbed. Each fragment is alone in its cell on a clean face, where a film that grows is crowded and rough. Energies are electronic, with no zero-point energy unless they say so. The slab is Rh125, with its lowest 75 atoms held, in a cell of 1.82 nm² by 27.5 Å, with a dipole correction. Its k-mesh is 2×2 shifted for structures and 3×3 shifted for energies, which are extrapolated from a Gaussian smearing of 0.2 eV. Each energy had a search for lower electronic states. rev-vdW-DF2's also tested for a magnet, and the other methods have spin only where it found one. Wavenumbers are with the slab held still, so by the reduced mass the stretch of a bond to one of its atoms is too low, by up to about half where that atom is much the lighter. Reactants and products are each at their lowest found, and apart, from runs that aren't among those timed here. For a metal complex that any cycle doses, a whole silane, H2, O2, O3 and N2O, that is only among the forms in which it lands from the gas. Free molecules and solids were relaxed in rev-vdW-DF2 too, in cells and meshes of their own, and each method has one cutoff for them and the slab. Atoms count as bonded within 1.22 times the sum of their covalent radii plus 0.1 Å, and hollows of different stacking aren't told apart.", "search": "The learned potential PET-MAD began 36 scans and 80 guesses with the bonds half made, and refined the lowest, which it also tried at 24 other places. Another learned potential climbed from 32 copies of the lowest tops. DFT tried 3 of the lowest paths, and a lower one may exist. Moves between sites and conformers are taken to be faster than the step. One calculator jumped between all these structures, which is the likely cause of any warning on its trajectory's energy.", "known_errors": ["Against 15 barriers of small molecules on Ru, Rh, Ir and NiAl, derived from measurements (three are those of functionals that match molecular beams, one of them RPBE), the mean absolute error was 0.41 eV (46% of the mean size) in rev-vdW-DF2, 0.50 (55%) in r²SCAN+rVV10, 0.35 (39%) in optB88-vdW and 0.16 (18%) in RPBE. On average rev-vdW-DF2 put the 7 from the gas 0.56 eV (77%) too low, the 5 splittings on the surface 0.29 eV (31%) too low and the 3 recombinations 0.28 eV (22%) too high. In rev-vdW-DF2, 29 differences between them of over 0.2 eV (0.87 on average) were 58% off, and 86% had the right sign. So rev-vdW-DF2 missed our pass mark (0.2 eV and 25%, with differences under 50% off and 85% right in sign). RPBE met it. Trends between faces are barely tested. No measured case had a halogen, a precursor or a large ligand, or was on Mo or a silicide.", "In all 26 whole reactions that were checked against tabulated enthalpies (of metal halides, carbonyls and RuO₄), all four methods put the way from the gaseous precursor to the film too far uphill, by a mean 1.6 to 1.9 eV a molecule (47% to 57% of the mean size). Their spread doesn't show this error, and how it's shared among the steps is unknown.", "A random 162 steps were searched again on PET-MAD alone, about three times as hard and from another seed. In rev-vdW-DF2 its top was over 0.1 eV lower (about 14% of a typical barrier) in 24, and that much higher in 11. Only 10 of the lower ones were converged saddles that lead to the products, and those were at most 0.5 eV lower.", "As a test of the program alone, VASP made r²SCAN+rVV10 single points on the same structures for 1099 steps of smaller fragments without spin. Its barriers differed from our DFT code's by a mean 0.004 eV (0.6% of their mean size), and by at most 0.03."], "outcome": "The top is a saddle that was converged on DFT's forces, with a negative curvature along its mode. DFT relaxations from its two sides gave the structures before and after it. Those could stop at 0.05 eV/Å, so either may be a shelf and no true minimum.", "top_above_the_reactants_eV": {"r²SCAN+rVV10": 1.08, "optB88-vdW": 1.08, "RPBE": 0.85}, "top_above_the_free_molecule_eV": {"r²SCAN+rVV10": -1.26, "optB88-vdW": -0.78, "RPBE": 1.05, "signs": "differ, but only by RPBE's"}, "reaction_energy_eV": {"rev-vdW-DF2": -3.47, "r²SCAN+rVV10": -3.91, "optB88-vdW": -3.29, "RPBE": -2.0, "range": "1.91 eV, 60% of their mean size (0.62 eV without RPBE)", "signs": "agree"}, "rates": {"about": "By transition-state theory, at kT/h over the highest in free energy of the top and the two sides, with no tunnelling, diffusion or count of equivalent paths. Where two fragments meet, a constant is per site, and is to be multiplied by both coverages. The adsorbate's atoms vibrate harmonically on a rigid slab, with imaginary modes and those under 50 cm⁻¹ raised to that, which understates the entropy of what is loosely bound.", "°C": [200, 300, 400], "forward": {"rev-vdW-DF2_zero_point_change_to_the_top_eV": -0.12, "rev-vdW-DF2_prefactor_over_the_top_at_300_°C_per_s": "2.5e+12", "log10_rate_constant_per_s": {"rev-vdW-DF2": [2.8, 4.5, 5.7], "r²SCAN+rVV10": [2.2, 4.0, 5.3], "optB88-vdW": [2.2, 4.0, 5.3], "RPBE": [4.7, 6.0, 7.0], "range": [2.5, 2.0, 1.7], "range_without_RPBE": [0.6, 0.5, 0.4]}}, "backward": {"rev-vdW-DF2_zero_point_change_to_the_top_eV": 0.1, "rev-vdW-DF2_prefactor_over_the_top_at_300_°C_per_s": "8.4e+13", "log10_rate_constant_per_s": {"rev-vdW-DF2": [-35.1, -26.5, -20.5], "r²SCAN+rVV10": [-40.3, -30.8, -24.1], "optB88-vdW": [-33.8, -25.4, -19.6], "RPBE": [-17.5, -12.0, -8.1], "range": [22.8, 18.8, 16.0], "range_without_RPBE": [6.5, 5.4, 4.5]}}, "from_the_gas": {"about": "Of an ideal gas that is trapped at every collision, and then either leaves or takes this step, on 15 sites a nm².", "collisions_per_site_and_s_at_10_Pa": [4900.0, 4400.0, 4100.0], "log10_chance_per_collision": {"rev-vdW-DF2": [0.0, 0.0, 0.0], "r²SCAN+rVV10": [0.0, 0.0, 0.0], "optB88-vdW": [0.0, 0.0, 0.0], "RPBE": [-14.9, -13.1, -11.9], "range": [14.9, 13.1, 11.9], "range_without_RPBE": [0.0, 0.0, 0.0]}}}, "in_rev-vdW-DF2": {"apart": {"Rh(EtCp)(chd)*": "C to 1 Rh (×5)", "Rh(cyclo[CH2CHCHCHCHCH])(EtCp)*": "Rh to 4 Rh; C to 1 Rh (×10)", "H*": "H to 2 Rh"}, "along_the_path": {"before": {"eV_against_the_top_on_the_structures_mesh": -0.34, "parting_C24–H26_Å": 1.14, "bonded": "C to 1 Rh; C to 2 Rh; H to 1 Rh"}, "top": {"eV_against_the_top_on_the_structures_mesh": 0.0, "parting_C24–H26_Å": 1.42, "bonded": "C to 1 Rh (×2); C to 2 Rh; H to 1 Rh (×2)"}, "after": {"eV_against_the_top_on_the_structures_mesh": -0.78, "parting_C24–H26_Å": 3.38, "bonded": "C to 1 Rh (×2); C to 2 Rh; H to 1 Rh; H to 2 Rh"}}, "at_the_top": {"bonds_to_the_slab_Å": {"C18–Rh(s)": [2.27], "C20–Rh(s)": [2.31, 2.41], "H21–Rh(s)": [1.94], "C24–Rh(s)": [2.31], "H26–Rh(s)": [1.69]}, "own_bonds_Å": {"C2–C6": 1.53, "Rh1–C9": 2.21, "C6–C9": 1.5, "Rh1–C10": 2.26, "C9–C10": 1.44, "Rh1–C12": 2.27, "C10–C12": 1.43, "Rh1–C14": 2.2, "C12–C14": 1.43, "Rh1–C16": 2.19, "C9–C16": 1.44, "C14–C16": 1.44, "Rh1–C18": 2.17, "Rh1–C20": 2.17, "C18–C20": 1.5, "C20–H21": 1.14, "Rh1–C22": 2.18, "C20–C22": 1.47, "C22–C24": 1.49, "C24–C27": 1.54, "Rh1–C30": 2.15, "C18–C30": 1.45, "C27–C30": 1.51}, "bader_charge_e": 0.07, "bader_charges_e": {"Rh1": 0.49, "C2": 0.04, "C6": 0.07, "C9": -0.07, "C10": -0.09, "C12": -0.08, "C14": -0.09, "C16": -0.11, "C18": -0.16, "C20": -0.21, "C22": -0.1, "C24": -0.07, "C27": 0.05, "C30": -0.08}, "work_function_eV": {"clean": 5.37, "with_it": 4.13}, "d_band_centre_of_the_bonded_atoms_when_clean_eV": -1.69, "largest_move_of_a_slab_atom_Å": 0.13, "wavenumbers_cm-1": "749i 21 28 36 62 71 72 88 112 140 182 202 227 251 255 302 330 353 362 393 407 420 442 487 538 562 567 580 586 625 765 766 781 787 798 813 820 831 836 870 871 881 884 917 935 962 968 1009 1034 1042 1044 1058 1061 1081 1097 1114 1148 1192 1207 1213 1230 1251 1282 1299 1305 1334 1340 1358 1361 1367 1384 1388 1425 1445 1453 1460 1711 2475 2599 2914 2936 2943 2954 2958 2958 3017 3026 3028 3039 3128 3136 3146 3154", "structure_Å": "Rh1 0.00 0.00 4.09; C2 -2.51 0.77 6.93; H3 -3.47 0.60 7.43; H4 -1.99 1.57 7.47; H5 -2.70 1.11 5.91; C6 -1.67 -0.51 6.92; H7 -1.49 -0.84 7.96; H8 -2.24 -1.33 6.45; C9 -0.34 -0.39 6.24; C10 0.43 -1.49 5.73; H11 0.11 -2.53 5.71; C12 1.68 -0.99 5.25; H13 2.47 -1.57 4.78; C14 1.69 0.42 5.45; H15 2.49 1.10 5.18; C16 0.45 0.80 6.08; H17 0.17 1.80 6.40; C18 -1.11 -0.74 2.38; H19 -1.17 -1.84 2.44; C20 0.14 -0.07 1.92; H21 1.10 -0.69 1.92; C22 0.22 1.32 2.38; H23 1.21 1.81 2.36; C24 -0.97 2.21 2.37; H25 -0.74 3.09 3.00; H26 -1.21 3.22 1.41; C27 -2.26 1.52 2.86; H28 -3.07 1.57 2.08; H29 -2.66 2.05 3.73; C30 -1.96 0.09 3.21; H31 -2.76 -0.44 3.75; Rh(s) -1.21 -0.54 0.12; Rh(s) 1.58 -0.54 0.04; Rh(s) -1.16 2.18 0.07"}}, "notes": ["Rh(EtCp)(chd)* is taken as it lands from the gas, with no full bond from its Rh to the slab. A form with one may be much lower, and may be the one in which it lands on another face.", "Whatever has over nine atoms other than H is in a wider cell than the rest. Each energy is taken against its own cell's clean slab.", "In RPBE the reactant lies above the free molecule at this structure, so that method's rates here mean little."], "doubts": ["Some of these results are doubtful; see the notes after them."], "notes_on_the_results": {"doubts": ["Rh(cyclo[CH2CHCHCHCHCH])(EtCp)* has a ring that lies on the slab, and holds its Rh by only one carbon, so it's well on the way to splitting."]}, "run_times": ["a search for a fragment's poses with the learned potential PET-MAD (156 atoms): 2,866 s on 16 vCPUs (Intel Xeon).", "a search for a step's saddles with the learned potential PET-MAD (156 atoms): 9,913 s on 16 vCPUs (Intel Xeon).", "rev-vdW-DF2 search for a saddle and its ends in our DFT code, with the learned potential PET-MAD choosing the steps, 3 runs (156 atoms): 2,712 to 35,250 s each on 16 vCPUs (Intel Xeon).", "rev-vdW-DF2 relaxation of a slab in our DFT code (125 atoms): 209 s on 16 vCPUs (Intel Xeon).", "a run of our DFT code that needed more memory, 2 runs (125 to 156 atoms): 445 to 1,071 s each on 16 vCPUs (Intel Xeon).", "rev-vdW-DF2 single point on a slab in our DFT code, with a search for lower electronic states, 2 runs (125 to 156 atoms): 604 to 957 s each on 32 vCPUs (Intel Xeon).", "r²SCAN+rVV10 single point on a slab in our DFT code, with a search for lower electronic states, 2 runs (125 to 156 atoms): 551 to 737 s each on 16 vCPUs (Intel Xeon).", "optB88-vdW single point on a slab in our DFT code, with a search for lower electronic states, 2 runs (125 to 156 atoms): 224 to 345 s each on 16 vCPUs (AMD EPYC, Intel Xeon).", "RPBE single point on a slab in our DFT code, with a search for lower electronic states, 2 runs (125 to 156 atoms): 101 to 233 s each on 16 vCPUs (AMD EPYC, Intel Xeon).", "rev-vdW-DF2 single point on a slab in our DFT code, with a search for lower electronic states (125 atoms): 273 s on 16 vCPUs (Intel Xeon).", "searches for saddles and their ends with a learned potential, and not DFT (156 atoms): 42 s on one shared H100.", "rev-vdW-DF2 relaxation of a held top in our DFT code, with the learned potential PET-MAD choosing the steps (156 atoms): 413 s on 16 vCPUs (Intel Xeon).", "rev-vdW-DF2 force constants of an adsorbate by finite differences in our DFT code, 6 runs (156 atoms): 1,645 to 2,911 s each on 16 vCPUs (AMD EPYC, Intel Xeon)."]}